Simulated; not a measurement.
{"formula": "LiYHf2N4", "space_group": "Cmcm", "property": "refractive index and optical absorption", "method": {"name": "r²SCAN by independent particles, moved to HSE06's gap, without excitons, local fields, phonons or spin–orbit coupling", "program": "dft", "known_error": "In our tests on 54 crystals with direct gaps over 1.2 eV, it missed the refractive index measured below the gap by 3% on average, while Abbe numbers were about a quarter too high, and absorption near the edge was often only half the measured."}, "notes": ["The onsets share the error of HSE06's gap. In our tests on 150 semiconductors to which it gave 1 to 4 eV, HSE06 missed the measured gap by 0.3 eV on average, and was up to about 1 eV too narrow in ionic ones.", "Coordinates of k are in the reciprocal axes of the conventional cell."], "caution": "Some of these results are doubtful; see the notes after them.", "structure": {"cell": {"a": 3.225, "b": 10.571, "c": 10.909}, "sites": [["Li", "4c", 0, 0.1575, 0.25], ["Y", "4c", 0, 0.8931, 0.25], ["Hf", "8f", 0, 0.3667, 0.5588], ["N", "4a", 0, 0, 0], ["N", "4c", 0, 0.5538, 0.25], ["N", "8f", 0, 0.2641, 0.1127]], "relaxed_in": "r²SCAN", "starting_structure": "a calculated one from the Alexandria database"}, "values": {"refractive_index_at_long_wavelengths": 2.81, "electronic_permittivity": 7.9, "refractive_index_at_589_nm": 3.16, "refractive_index_at_589_nm_by_polarisation": {"along a": 3.42, "along b": 3.17, "along c": 2.86}, "birefringence_at_long_wavelengths": 0.246, "birefringence_at_589_nm": 0.567, "abbe_number": null, "onset_of_direct_absorption_at_1_per_μm_eV": 1.9, "onset_above_band_gap_eV": 0.87, "onset_of_direct_absorption_at_10_per_μm_eV": 2.41, "direct_absorption_at_589_nm_per_μm": 4.6, "efficiency_of_an_ideal_solar_cell_0.5_μm_thick_by_direct_absorption_percent": 13.1}, "ground_state": {"method": "r²SCAN", "program": "dft", "energy_above_hull_meV_per_atom": 52, "magnetic_order": "none"}, "notes_on_the_results": {"notes": ["Every transition is moved up by 0.57 eV, which makes the least direct gap 1.46 eV, as in HSE06. The band gap in HSE06 is 1.03 eV, and without phonons nothing is absorbed between the two.", "The transition across r²SCAN's least direct gap, at a point near k = (0, 0.83, 0), is forbidden or nearly so: its Kane energy 2|p|²/m is under 0.01 eV. The first transition at that point whose mean Kane energy is 1 eV or more lies 0.53 eV higher.", "Direct absorption that is under 1 per μm, but can still matter in a thick piece, begins at the least direct gap of 1.46 eV.", "Some polarisation reaches 1 per μm at 1.81 eV, and at 1.99 eV all of them do, a spread of 0.17 eV. By axis, it is first reached at 1.99 eV along a, 1.89 eV along b and 1.81 eV along c.", "Up to 8 eV, the mean ε₂, smoothed by 0.1 eV, has peaks of 3.5 at 3.2 eV and 10 at 5.2 eV.", "Light of 589 nm lies above the direct gap, so the index there is the real part of a complex one, which we haven't tested and which can change fast with the wavelength. The mean index rises by 0.0132 from 656 to 486 nm, for an Abbe number of 163.7, which doesn't count, since the crystal absorbs at or near those wavelengths.", "Sunlight (AM1.5G) offers 46.4 mA/cm² above the band gap of 1.03 eV, of which a film 500 nm thick on a mirror, with no reflection at its front, absorbs 19.7 by direct transitions. With only the radiative loss of a perfect absorber with that gap, a film's efficiency would be 13.1%. With so indirect a gap a real film also absorbs with a phonon's help, as silicon does, and could be far more efficient.", "The remaining notes are on the crystal's structure and ground state.", "At its size, the gap in r²SCAN is typically 20 to 40% too narrow, by our tests, and can be under half the real one."]}, "run_times": {"this_property": ["HSE06 single point with band energies (16 atoms, 96 k-points, bands at 1 k-point): 43 s on 16 vCPUs (Intel Xeon).", "r²SCAN single point with independent-particle optics (16 atoms, 192 k-points, 159 bands, k·p interpolation between the k-points): 2.6 min on 4 vCPUs (Intel Xeon).", "r²SCAN single point with independent-particle optics (16 atoms, 192 k-points, 1 k-point for the optics, 51 empty bands): 42 s on 4 vCPUs (Intel Xeon).", "Together these used 25 vCPU-minutes."]}}